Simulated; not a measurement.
{"formula": "CaO", "space_group": "P6_3/mmc", "property": "lattice thermal conductivity", "of": {"temperature_K": 600}, "method": {"name": "the phonons' Boltzmann equation with three-phonon, four-phonon and isotope scattering, and wave-like tunnelling between branches, on forces from r²SCAN", "program": "The DFT code, phono3py 4.13 and FourPhonon 1.3, with our own scripts for the force constants", "known_error": "In our test of r²SCAN near 300 K on 7 crystals with such strongly damped phonons, it was typically a factor of 1.4 from the measured value, and mostly too low."}, "notes": ["The conductivity is a mean over directions, for the perfect lattice as it is at 0 K, whether or not that survives to this temperature.", "The force constants were fitted to the forces in 44 randomly displaced supercells, with Born charges found by perturbation theory with r²SCAN.", "The strongest bonds set the cubic forces' share, which says little of a loosely held atom.", "The carriers' medians are weighted by the heat that each mode carries, and that of the free path needn't be the product of the other two. These medians follow whichever modes still carry the heat, so more scattering can raise them.", "Branches are counted from the lowest at each wavevector.", "The phonons' mesh has 147 wavevectors, and a listed mode's share of the heat is that of all its equivalent wavevectors together. The modes nearest Γ also stand for the longer waves that the mesh misses, so their shares, and those of the lowest frequencies, depend on the mesh. The four-phonon rates are sampled at random, so the lifetime and share of a mode that is scattered mostly that way can be far off.", "Tunnelling between branches is in the conductivity, and is left out of the shares of the heat and of the medians.", "An element's sites are numbered in the order in which the structure lists them.", "Wavevectors q are in the reciprocal axes of the conventional cell.", "The remaining notes are on the crystal's structure and ground state.", "The gap in r²SCAN is typically 20 to 30% too narrow, by our tests."], "caution": "Some of these results are doubtful; see the notes after them.", "values": {"conductivity_W_per_m_K": 6.5, "conductivity_by_axis_W_per_m_K": null, "isotopically_pure_conductivity_W_per_m_K": 6.6, "conductivity_in_100_nm_grains_W_per_m_K": 5.7, "frequency_below_which_heat_is_carried_in_100_nm_grains_cm-1": {"50%": 167, "90%": 277}, "percent_of_heat_by_the_lowest_three_branches_in_100_nm_grains": 13, "lattice_thermal_diffusivity_mm2_per_s": 2.3, "isochoric_heat_capacity_MJ_per_m3_K": 2.87, "heat_carriers": {"median_free_path_nm": 6.3, "median_speed_km_per_s": 4.2, "median_lifetime_ps": 1.5, "percent_of_heat_capacity_that_carries_half_the_heat": 3.1}, "frequency_below_which_heat_is_carried_cm-1": {"50%": 147, "90%": 270}, "percent_of_heat_by_frequency_cm-1": {"0 to 50": 11, "50 to 100": 17, "100 to 150": 23, "150 to 200": 13, "200 to 250": 22, "250 to 300": 6, "300 to 350": 3, "over 350": 4}, "percent_of_heat_by_branch": {"1": 4, "2": 4, "3": 6, "4": 3, "5": 5, "6": 2, "7 to 96": 77}, "modes_that_carry_the_most_heat": [{"branch": 8, "at": "q = (0, 0, 1/3)", "equivalent_wavevectors": 2, "frequency_cm-1": 43, "speed_km_per_s": 8.6, "lifetime_ps": 37, "percent_of_heat": 7.0}, {"branch": 14, "at": "q = (1/7, 0, 1/3)", "equivalent_wavevectors": 12, "frequency_cm-1": 129, "speed_km_per_s": 7.4, "lifetime_ps": 1.7, "percent_of_heat": 4.2}, {"branch": 3, "at": "q = (1/7, 0, 1/3)", "equivalent_wavevectors": 12, "frequency_cm-1": 76, "speed_km_per_s": 4.3, "lifetime_ps": 4.9, "percent_of_heat": 4.2}, {"branch": 5, "at": "q = (0, 0, 1/3)", "equivalent_wavevectors": 2, "frequency_cm-1": 21, "speed_km_per_s": 8.7, "lifetime_ps": 140, "percent_of_heat": 2.6}, {"branch": 13, "at": "q = (1/7, 0, 0)", "equivalent_wavevectors": 6, "frequency_cm-1": 128, "speed_km_per_s": 7.4, "lifetime_ps": 1.8, "percent_of_heat": 2.3}, {"branch": 2, "at": "q = (1/7, 0, 0)", "equivalent_wavevectors": 6, "frequency_cm-1": 75, "speed_km_per_s": 4.3, "lifetime_ps": 5.2, "percent_of_heat": 2.3}, {"branch": 1, "at": "q = (1/7, 0, 1/3)", "equivalent_wavevectors": 12, "frequency_cm-1": 70, "speed_km_per_s": 4.2, "lifetime_ps": 2.4, "percent_of_heat": 2.0}, {"branch": 8, "at": "q = (1/7, 0, 1/3)", "equivalent_wavevectors": 12, "frequency_cm-1": 100, "speed_km_per_s": 4.6, "lifetime_ps": 4.0, "percent_of_heat": 1.3}], "heat_capacity_weighted_anharmonic_linewidth_percent_of_frequency": 4.0, "cubic_forces_at_classical_thermal_displacements_percent_of_harmonic": 20, "four_phonon_percent_of_heat_carrying_phonons_scattering": 17, "tunnelling_percent_of_conductivity": 14}, "structure": {"cell": {"a": 3.358, "c": 45.159}, "sites": [["Ca", "2a", 0, 0, 0], ["Ca", "2c", "1/3", "2/3", 0.25], ["Ca", "4e", 0, 0, 0.1256], ["Ca", "4f", "1/3", "2/3", 0.0628], ["Ca", "4f", "1/3", "2/3", 0.6872], ["O", "4e", 0, 0, 0.218], ["O", "4f", "1/3", "2/3", 0.1564], ["O", "4f", "1/3", "2/3", 0.5308], ["O", "4f", "1/3", "2/3", 0.5948]], "relaxed_in": "r²SCAN", "starting_structure": "a guess, made by putting other elements into another crystal's structure, and relaxing or resizing it with learned potentials"}, "ground_state": {"method": "r²SCAN", "program": "dft", "energy_above_hull_meV_per_atom": 54, "magnetic_order": "none"}, "notes_on_the_results": {"notes": ["The values by direction aren't settled, since the mesh of phonons is too coarse for them.", "The conductivity would be 21% higher without four-phonon scattering, and unchanged in the relaxation-time approximation.", "Our own correction for the longest sound waves, which phono3py's mesh samples poorly, has taken 11% off the conductivity.", "The grains' walls are taken to scatter every phonon. The conductivity in grains includes 0.91 W/(m K) of tunnelling, which was calculated again with the walls' scattering added to the modes' widths.", "Tunnelling isn't calculated again for the mean values without four-phonon scattering and with one isotope of each element, but is held at 0.91 W/(m K).", "By the fitted force constants, the lowest optical mode at Γ is 30 cm⁻¹, moving the atoms mostly perpendicular to c, with 71% of its kinetic energy on Ca (29% on Ca5 and 21% on Ca3) and 29% on O (12% on O1); and the lowest mode of the waves that double the cell, at A, is 15 cm⁻¹, moving the atoms mostly perpendicular to c, with 71% of its kinetic energy on Ca (18% on Ca5 and 18% on Ca3) and 29% on O. Under 40 cm⁻¹ the fit can be off by tens of cm⁻¹, and can hide a weak instability. A mode can be low because its atoms are heavy, so these shares needn't show which atom is held most loosely.", "At 600 K its phonons are strongly damped. Heat then also shifts their frequencies, which is left out, and can change the value by a third or more.", "A separate calculation of its harmonic spectrum, by frozen waves, found no imaginary mode at its own wavevectors.", "The remaining notes are on the crystal's structure and ground state.", "The crystal's relaxation began in space group Cmcm with 32 atoms in the primitive cell, and ended within 0.03 Å of the higher symmetry of space group P6_3/mmc.", "The crystal lies 54 meV per atom above another structure of this formula, a measured one (COD 9006712) in space group Fm-3m."]}, "run_times": {"this_property": ["Drawing of randomly displaced supercells: 2 s on 4 vCPUs (AMD EPYC).", "r²SCAN single point, 48 runs: from 20 s (96 atoms, 8 k-points) to 84 s (160 atoms, 10 k-points) on 16 vCPUs (AMD EPYC), summing to 31 min.", "r²SCAN DFPT permittivity and Born charges with their ground state (32 atoms, 49 k-points, further k-points of its own for the field's response): 55 s on 16 vCPUs (AMD EPYC).", "phono3py and FourPhonon, phonon Boltzmann transport with three-phonon scattering and randomly sampled four-phonon processes, after a fit of force constants to given forces (32 atoms, 147 three-phonon q-points): 11 min on 16 vCPUs (AMD EPYC).", "Together these used 11 vCPU-hours."]}}